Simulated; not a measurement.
{"formula": "Sr2Ag3AuGa4", "space_group": "P-4m2", "property": "orbital make-up of the electronic states", "method": {"name": "r²SCAN, with Löwdin's projections of the states", "program": "our DFT code", "known_error": "In our tests on 61 crystals, our DFT code and VASP agreed within 0.05 eV on a centre and 1 point on a share nine times in ten, but another choice of orbitals often changes a share by 10 to 60% of itself, and typically moves a centre by 0.1 eV, or by 0.3 for an early metal's d and 0.7 for a metal's p."}, "notes": ["Our DFT code projects the states on free atoms' orbitals, made orthogonal by Löwdin's method, and our own script averages over energy, so counts and shares are approximate.", "A shell's centre is the mean energy of the middle 80% of its filled states, over all its element's atoms, and its marks are the means around their 10% and 90% points. Its count includes its share of the bonds, so a formally empty shell has one too.", "Energies are from the Fermi level, and states are counted down to −12 eV, or −17 for Ga 4s and Ga 4p. A shell may have gaps between its marks, so its centre is a mean and needn't be a level. Weight in a distant band can pull a mark far out, and the centre too.", "Densities of states are of both spins, and are converged to about 5%, except beside narrow peaks and in dips. Those at the Fermi level are averaged over about 0.1 eV, so beside a steep edge they take in its tail.", "The rest of the states lies in shells that aren't named, such as most elements' outer s, or in no orbital, as between the atoms. Most metals' empty p shells aren't projected on, so their neighbours' counts and shares take in part of that weight.", "The empty d shell of Sr is projected on for the shares, and not for the counts.", "The d shell of Sr is wide enough to take in part of the neighbours' states, so its weight at the Fermi level can be too high.", "These states are calculated without spin–orbit coupling, which would split Au 5d."], "values": {"filled_shells": {"Ag 4d": {"electrons_per_atom": 9.7, "centre_eV": -5.3, "lower_mark_eV": -6.1, "upper_mark_eV": -4.4}, "Au 5d": {"electrons_per_atom": 9.6, "centre_eV": -4.93, "lower_mark_eV": -6.1, "upper_mark_eV": -3.8}, "Ga 4s": {"electrons_per_atom": 1.5, "centre_eV": -6.18, "lower_mark_eV": -8.5, "upper_mark_eV": -1.7}, "Ga 4p": {"electrons_per_atom": 2.6, "centre_eV": -2.5, "lower_mark_eV": -6.2, "upper_mark_eV": -0.3}}, "states_at_the_fermi_level_per_eV_per_atom": 0.43, "mean_states_per_eV_per_atom_in_ranges_from_the_fermi_level": {"−1.5 to 0 eV": 0.44, "−0.3 to 0 eV": 0.46, "0 to 0.3 eV": 0.41, "0 to 1.5 eV": 0.38}, "shares_at_the_fermi_level_percent": {"Ga 4p": 55, "Sr 4d": 24, "Ag 4d": 5, "Ga 4s": 5, "Au 5d": 3, "the rest": 9}, "states_at_the_fermi_level_per_eV_per_atom_of_its_element": {"Sr 4d": 0.51, "Ag 4d": 0.071, "Au 5d": 0.11, "Ga 4s": 0.05, "Ga 4p": 0.6}}, "structure": {"cell": {"a": 4.478, "c": 10.829}, "sites": [["Sr", "2g", 0, 0.5, 0.2498], ["Ag", "1a", 0, 0, 0], ["Ag", "2g", 0, 0.5, 0.6332], ["Au", "1b", 0.5, 0.5, 0], ["Ga", "1c", 0.5, 0.5, 0.5], ["Ga", "1d", 0, 0, 0.5], ["Ga", "2g", 0, 0.5, 0.8749]], "relaxed_in": "r²SCAN", "starting_structure": "a calculated one from the Alexandria database"}, "ground_state": {"method": "r²SCAN", "program": "our DFT code", "energy_above_hull_meV_per_atom": 54, "magnetic_order": "none"}, "notes_on_the_results": {"notes": ["Within 1.5 eV of the Fermi level the density of states, per eV and atom and averaged over about 0.1 eV, is highest (0.55) at −0.40 eV. Within 1.5 eV of the Fermi level it is lowest (0.32) at the upper end of that range."]}, "run_times": {"this_property": ["Our DFT code, r²SCAN single point with density of states, 2 runs (10 atoms, 256 k-points, 1,350-point k-mesh for the density of states): 37 to 44 s each on 16 vCPUs (AMD EPYC).", "Of these, the runs added for the analysis of the shells (methods run: r²SCAN) used 12 vCPU-minutes.", "Of these, the runs added for the analysis of the Fermi level (methods run: r²SCAN) used 9.9 vCPU-minutes.", "A calculation may also rest on runs that weren't added for it."]}}